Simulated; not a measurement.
{"formula": "Ga3AlP4", "space_group": "P-43m", "property": "a dopant's or impurity's charge states, levels and formation energy", "of": {"defect": "Zn on Ga's site"}, "series": ["Guests on Ga's site in Ga3AlP4 (P-43m)", "Zn on Ga's site in different crystals"], "results": {"r²SCAN": {"method": {"name": "r²SCAN supercell at one k-point, searched from several starting structures in PBEsol, corrected for its size, and set against HSE06's band edges, with the energies of the states that are stable or nearly so from a larger supercell of 96 atoms", "program": "VASP 6.6.1 for the supercells and the alignment of the band edges, and our DFT code for the host's permittivities, gap in HSE06 and competing phases, with our own scripts for the search, the relaxations and the size correction", "known_error": "As it's run here, 23 levels of single acceptors were 0.20 eV from measured ones on average, or 48% of their mean depth, and mostly too deep. It gave no value for 1 more, which may be the harder ones. The tests of the method as it's run here weren't blind: the calculation, and our rules for which values count, were refined after results on those cases had been seen, though nothing was fitted to them. With earlier builds and no larger supercell, a blind test missed our pass mark on 15 acceptors, whose depths were 0.20 eV from measured ones on average (75% of the mean depth), and mostly too large. Formation energies were checked only for 8 interstitial 3d metals in Si, and were 0.43 eV (16%) from measured ones on average, and mostly too low.", "formation_energies": "They are VASP's, all lowered by 0.01 eV, which is our DFT code's difference from it on single points at a charge of −1, each with its own elements. That is because VASP's PAW files here are lighter."}, "values": {"host_band_gap_in_HSE06_eV": 2.29, "stable_charges": [0, -1], "transition_levels": [{"charges": "0/-1", "rests_on": "a hydrogen-like model with r²SCAN's band mass", "above_valence_band_eV": 0.08, "below_conduction_band_eV": 2.21, "kind": "shallow acceptor"}], "formation_energy_with_fermi_level_at_valence_band_top_eV": {"0": 1.02, "-1": 1.09}, "formation_energy_with_fermi_level_in_mid_gap_eV": -0.05, "growth_for_these_energies": {"favours_the_defect": "most", "chemical_potentials_from_elements_at_0_K_eV": {"Zn": -0.2, "Ga": -0.65}, "in_equilibrium_with": ["solid Zn₃P₂ from the Materials Project", "solid ZnP₂ from the Materials Project", "solid GaP from the Materials Project"]}}, "bader_charges": {"method": "Bader's partition of r²SCAN's density in our DFT code, on VASP's structures and spins, in units of e. They are usually much smaller than formal charges.", "by_the_cell's_charge": {"−1": {"guest": 0.65, "atom_that_it_replaces": 0.92, "nearest_neighbours": [{"element": "P", "count": 4, "mean_charge": -1.27, "in_the_perfect_crystal": -1.24}]}}}, "second_code": {"method": "Our DFT code repeated the stable states in r²SCAN as single points on VASP's structures and spins, with its own PAW files and its own energies of the elements. It then searched each for a lower electronic state, with the spin free and the atoms held. The structures, the band edges, any change in a larger supercell and any hydrogen-like estimate are taken from the first calculation, so those aren't checked.", "formation_energy_from_the_elements_in_mid_gap": {"VASP_eV": 0.41, "dft_eV": 0.4, "difference_as_percent": -1.7}, "search_by_charge": {"−1": "It found no state more than 0.05 eV lower."}}}, "HSE06": {"method": {"name": "HSE06 supercell at one k-point, with the atoms relaxed from where r²SCAN left them after a search in PBEsol, and corrected for its size, with r²SCAN's changes of energy in a larger supercell of 96 atoms", "program": "Our DFT code, after the semilocal runs in VASP 6.6.1, with our own scripts for the search, the relaxations and the size correction", "known_error": "As it's run here, 22 levels of single acceptors were 0.12 eV from measured ones on average, or 29% of their mean depth. It gave no value for 2 more, which may be the harder ones. The tests of the method as it's run here weren't blind: the calculation, and our rules for which values count, were refined after results on those cases had been seen, though nothing was fitted to them."}, "values": {"host_band_gap_eV": 2.29, "stable_charges": [0, -1], "transition_levels": [{"charges": "0/-1", "rests_on": "a hydrogen-like model with r²SCAN's band mass", "above_valence_band_eV": 0.08, "below_conduction_band_eV": 2.21, "kind": "shallow acceptor"}]}}, "DD-RSH-CAM": {"method": {"name": "DD-RSH-CAM supercell at one k-point, with the atoms relaxed from where r²SCAN left them after a search in PBEsol, and corrected for its size, with r²SCAN's changes of energy in a larger supercell of 96 atoms", "program": "Our DFT code, after the semilocal runs in VASP 6.6.1, with our own scripts for the search, the relaxations and the size correction", "known_error": "As it's run here, 20 levels of single acceptors were 0.53 eV from measured ones on average, or 122% of their mean depth, and mostly too deep. We count that as a miss. It gave no value for 4 more, which may be the harder ones. The tests of the method as it's run here weren't blind: the calculation, and our rules for which values count, were refined after results on those cases had been seen, though nothing was fitted to them."}, "values": {"host_band_gap_eV": 2.37, "stable_charges": [0, -1], "transition_levels": [{"charges": "0/-1", "rests_on": "a hydrogen-like model with r²SCAN's band mass", "above_valence_band_eV": 0.08, "below_conduction_band_eV": 2.3, "kind": "shallow acceptor"}]}}}, "agreement": "The functionals r²SCAN, HSE06 and DD-RSH-CAM agree that this defect can turn negative (an acceptor level), and that it is stable at a charge of 0 and −1. A level counts here however deep it is, and needn't dope the crystal. The one level that can be compared is (0/−1): r²SCAN, HSE06 and DD-RSH-CAM make it shallow by the same hydrogen-like model, and differ by under 1% of the gap. These results aren't independent: the hybrids start from r²SCAN's structures and spins, or from each other's, and try no other charge, and r²SCAN takes HSE06's band edges.", "formation_energy_from_the_elements_in_mid_gap": {"about": "The guest comes from its element at 0 K, and any atom that it replaces returns to its own, so no compound limits their chemical potentials. The Fermi level is in the middle of HSE06's gap, and each method has its own lowest charge there. The elements have r²SCAN's structures and magnetic orders in each method, but for weak moments and moves worth under 0.05 eV, and any change that r²SCAN found in a larger supercell is added in each. Unless it's noted otherwise, the r²SCAN and rev-vdW-DF2 values are VASP's, shifted by our DFT code's difference from it on single points in r²SCAN. The HSE06 value comes from the same code and supercells as its levels, with no dispersion forces. The rev-vdW-DF2 value comes from single points in VASP on r²SCAN's structures and spins, at each charge within 0.5 eV of the lowest in r²SCAN. HSE06's and rev-vdW-DF2's formation energies haven't been checked against measurements.", "r²SCAN": {"program": "VASP, shifted towards our DFT code", "charge": -1, "energy_eV": 0.4}, "HSE06": {"program": "our DFT code", "charge": -1, "energy_eV": 0.46, "by_charge_with_fermi_level_at_valence_band_top_eV": {"−1": 1.61}}, "rev-vdW-DF2": {"program": "VASP, shifted towards our DFT code", "charge": -1, "energy_eV": 0.33}, "agreement": {"on_the_sign": "they agree", "spread_eV": 0.13, "spread_as_percent_of_the_mean_size": 33}}, "explaining_quantities": {"about": "These are for the first supercell, and the charges that came out stable, except those whose energy is only an estimate. Each functional relaxes from the last one's structure, and stops once it's predicted to gain under 8 meV more (16 in r²SCAN, after its first step), so distances may be a few hundredths of an Å off its own minimum, or still the last one's. One k-point can split bonds that should be equal, by as much as 6% for a soft centre in a narrow gap, and so a splitting of that size doesn't show a real distortion. A guest's move off its site may be false too. Orbitals are Kohn–Sham ones at the supercell's one k-point, which misses the band edges, and count from that functional's own valence-band top with no correction for the cell's charge, so they aren't transition levels. The nearest atoms needn't all be bonded.", "host_band_edges_on_r²SCAN's_structure_with_the_mean_potentials_aligned": {"r²SCAN": {"valence_band_top_eV": 0.0, "conduction_band_bottom_eV": 1.89}, "HSE06": {"valence_band_top_eV": -0.26, "conduction_band_bottom_eV": 2.03}}, "host_static_permittivity_in_r²SCAN_principal_values": [10.9, 10.9, 10.9], "r²SCAN": {"moments_and_shares": "within VASP's atomic spheres", "nearest_atoms_of_the_replaced_atom_Å": {"P": [2.36, 2.36, 2.36, 2.36]}, "by_charge": {"-1": {"nearest_atoms_Å": {"P": [2.36, 2.36, 2.36, 2.36]}, "guest_off_its_site_Å": 0.01, "largest_move_of_a_host_atom_Å": 0.03, "the_cell's_moment_μB": 0, "highest_filled_orbital": {"eV": -0.4, "percent_on_the_guest": 8}, "lowest_empty_orbital": {"eV": 2.18, "percent_on_the_guest": 1}}}}, "HSE06": {"moments_and_shares": "Hirshfeld's and Voronoi's, in our DFT code", "nearest_atoms_of_the_replaced_atom_Å": {"P": [2.36, 2.36, 2.36, 2.36]}, "by_charge": {"-1": {"nearest_atoms_Å": {"P": [2.37, 2.37, 2.37, 2.37]}, "guest_off_its_site_Å": 0.0, "largest_move_of_a_host_atom_Å": 0.04, "the_cell's_moment_μB": 0, "highest_filled_orbital": {"eV": -0.45, "percent_on_the_guest": 5}, "lowest_empty_orbital": {"eV": 2.6, "percent_on_the_guest": 1}}}}, "DD-RSH-CAM": {"moments_and_shares": "Hirshfeld's and Voronoi's, in our DFT code", "nearest_atoms_of_the_replaced_atom_Å": {"P": [2.37, 2.37, 2.37, 2.37]}, "by_charge": {"-1": {"nearest_atoms_Å": {"P": [2.38, 2.38, 2.38, 2.38]}, "guest_off_its_site_Å": 0.0, "largest_move_of_a_host_atom_Å": 0.03, "the_cell's_moment_μB": 0, "highest_filled_orbital": {"eV": -0.43, "percent_on_the_guest": 5}, "lowest_empty_orbital": {"eV": 2.72, "percent_on_the_guest": 1}}}}}, "structure": {"host": {"relaxed_in": "r²SCAN", "relaxed_by": "our DFT code", "cell": {"a": 5.459}, "sites": [["Ga", "3c", 0, 0.5, 0.5], ["Al", "1a", 0, 0, 0], ["P", "4e", 0.25, 0.25, 0.25]], "starting_structure": "an ordered model of a disordered alloy, made by putting other elements into a structure from the Materials Project or the Crystallography Open Database and relaxing it with the learned potential PET-OMat"}, "defect_in_r²SCAN": {"supercell_vectors_Å": [[-5.459, -5.459, 5.459], [-5.459, 5.459, 5.459], [-5.459, 0.0, -10.919]], "the_16_nearest_atoms_from_the_guest_by_charge_Å": {"-1": [["P", 1.36, -1.37, -1.36], ["P", -1.36, 1.36, -1.36], ["P", 1.36, 1.36, 1.37], ["P", -1.36, -1.37, 1.36], ["Ga", 2.72, 2.71, 0.02], ["Al", -0.02, 2.71, -2.71], ["Ga", 2.72, -0.03, -2.71], ["Ga", -2.72, 2.71, -0.02], ["Ga", 2.71, 0.02, 2.72], ["Al", 0.01, 2.71, 2.72], ["Ga", -2.72, 0.02, -2.72], ["Ga", -2.72, -0.03, 2.72], ["Al", 0.02, -2.73, -2.72], ["Ga", 2.72, -2.73, -0.02], ["Ga", -2.72, -2.74, 0.03], ["Al", -0.03, -2.73, 2.72]]}}}, "notes": {"on all the methods": ["Charges from +1 to −1 were calculated, in a supercell of 48 atoms whose images lie 9.5 Å apart. There, at one mean-value k-point, away from Γ, VASP relaxed 15 defect structures with PBEsol, and then, with r²SCAN, the best at each charge that the defect held. A relaxation stops, often at its first step in the second functional, once it is predicted to gain under 4 meV more in the first or 8 meV in the second (16 after its first step), and that gain is counted. One that runs out of steps may have up to 50 meV left. The size correction (after Kumagai and Oba) uses a static permittivity of 10.9. Of the structures in PBEsol, 4 began from random distortions, at a charge of −1. Where PBEsol left other forms near the best there, the lowest few were relaxed in r²SCAN too. Last, one in PBEsol began from the best structure of a nearby charge. That stage found no clearly lower state that is counted.", "Only the nearest neighbours are listed, so longer bonds may be left out.", "Every value leaves out spin–orbit coupling, which in r²SCAN narrows the host's gap by 0.02 eV (1%).", "The host was relaxed with its symmetry kept. On a coarser k-mesh that both codes took, VASP's gap with the supercell's PAW files differs from our DFT code's in HSE06 by +0.000 eV (+0.0%), and in DD-RSH-CAM by +0.007 eV (+0.3%).", "DD-RSH-CAM's share of exact exchange comes from the electronic permittivity in r²SCAN, and wasn't made self-consistent. Fitted to the screening in the random-phase approximation on r²SCAN's bands, its inverse range is 1.25 Å⁻¹.", "The search can still miss a lower structure. In 91 settled defects of a random sample, twelve further random starting structures at each charge that they held lowered the least energy at some Fermi level by over 0.1 eV in 11, in r²SCAN's first supercell. The median of those falls was 0.4 eV (17% of the gap), and the largest 1.9 eV. Counting unstable charges too, 27 of 424 states fell by over 0.1 eV. This record's values include no such further random structures.", "To scale any error here, 0.1 eV is 4.4% of this crystal's gap in HSE06. The tests and other runs of ours that the methods' notes cite mostly used earlier builds of the programs."], "on r²SCAN": ["Aligned by the mean electrostatic potential, HSE06's valence-band top lies 0.26 eV below r²SCAN's, and its conduction-band bottom 0.14 eV above r²SCAN's, whose gap is 1.89 eV with the supercell's settings. Unless it is said below, a deep level stays put while those edges move, so its depth changes by that edge's shift.", "With r²SCAN, VASP also relaxed the states that are stable or nearly so in a larger supercell, of 96 atoms whose images lie 13.4 Å apart, and corrected them likewise. That changed their energies by 0.00 eV at −1. The results include those changes, while the structures are the first cell's. Any other charge takes the change of the nearest one that was repeated. Counting from the valence-band top, the first cell alone gave (0/−1) shallow, about 0.076 eV from the valence-band top by a hydrogen-like model.", "The level (0/−1) is shallow: no deeper state of its hole was found by a search that began in PBEsol, and a hydrogen-like model with a calculated band mass of 0.67 free-electron masses binds it by roughly 0.076 eV.", "At a charge of −1, it has 4 P at 2.36 Å, where Ga had 4 P at 2.36 Å.", "These energies put the crystal 3 meV per atom above its competing phases of other formulas, which is within the functional's error, so it is taken as level with them, which narrows the chemical potentials' range or fixes them.", "With the Fermi level at the valence-band top, the formation energy is 2.20 eV at a charge of +1. By these runs that charge is never stable, and in a larger cell the defect may not keep it.", "With the Fermi level less than 1.19 eV below the conduction-band bottom its energy is below zero, so it would form until it had pushed the Fermi level back.", "The chemical potentials rest on energies at 0 K in r²SCAN, by our DFT code, of the elements, the host and any competing phases, each relaxed within its symmetry and searched for lower magnetic states in small cells. Those phases were picked from lists of known and predicted crystals by earlier calculations and learned potentials' estimates, so one may have been missed. Unmeasured cells that seem to be only the host with a little of the guest weren't counted."], "on HSE06": ["Our DFT code then relaxed the perfect cell and three of the defect's structures in HSE06, on the same lattice. The perfect cell's atoms hardly moved. The valence-band top and the gap of 2.29 eV are HSE06's by our DFT code for the crystal's own cell, whose atoms were relaxed likewise, but on a k-mesh and with its symmetry kept. That hardly changed the gap.", "At each structure's end our DFT code searched for a lower electronic state, with the net spin free. The atoms were held in that search, so it can miss a state that is lower only once they have moved. For the states that count it found none more than 0.03 eV lower.", "With r²SCAN, VASP also relaxed the states that are stable or nearly so in a larger supercell, of 96 atoms whose images lie 13.4 Å apart, and corrected them likewise. That changed their energies by 0.00 eV at −1. HSE06 wasn't run in that cell, and its energies at those charges are given the same changes. Any other charge takes the change of the nearest one that was repeated.", "As the Fermi level rises through the gap, the defect's charge goes from 0 to −1. (0/−1) is shallow: no deeper state of its hole was found, and a hydrogen-like model with a calculated band mass of 0.67 free-electron masses binds it by roughly 0.076 eV. No positive state was found to be stable in the gap.", "Counting from the valence-band top, the study from r²SCAN's energies, in the same gap, has (0/−1) shallow, about 0.076 eV from the valence-band top by a hydrogen-like model.", "At a charge of −1, it has 4 P at 2.37 Å, where Ga had 4 P at 2.36 Å.", "The defect's own relaxation in HSE06 gained 0.02 eV at +1, 0.03 eV at 0 and 0.00 eV at −1.", "A shallow level's depth isn't the hybrid's own, since the model takes the mass and permittivity that the study in r²SCAN used."], "on DD-RSH-CAM": ["Our DFT code then relaxed the perfect cell and three of the defect's structures in DD-RSH-CAM, on the same lattice. The perfect cell's atoms moved by up to 0.01 Å, which gained 0.01 eV, and the defect's structures were given the same moves beforehand. The valence-band top and the gap of 2.38 eV are DD-RSH-CAM's by our DFT code for the crystal's own cell, whose atoms were relaxed likewise, but on a k-mesh and with its symmetry kept. That widened the gap by 0.01 eV. DD-RSH-CAM's share of exact exchange falls from 100% at short range to 11% at long range, which is the inverse of the crystal's electronic permittivity, and is half way between at 0.4 Å.", "At each structure's end our DFT code searched for a lower electronic state, with the net spin free. The atoms were held in that search, so it can miss a state that is lower only once they have moved. For the states that count it found none more than 0.03 eV lower.", "With r²SCAN, VASP also relaxed the states that are stable or nearly so in a larger supercell, of 96 atoms whose images lie 13.4 Å apart, and corrected them likewise. That changed their energies by 0.00 eV at −1. DD-RSH-CAM wasn't run in that cell, and its energies at those charges are given the same changes. Any other charge takes the change of the nearest one that was repeated.", "As the Fermi level rises through the gap, the defect's charge goes from 0 to −1. (0/−1) is shallow: no deeper state of its hole was found, and a hydrogen-like model with a calculated band mass of 0.67 free-electron masses binds it by roughly 0.076 eV. No positive state was found to be stable in the gap (though the crossing (+1/−1) lies only 0.46 eV inside the valence band).", "Counting from the valence-band top, the study from r²SCAN's energies, in HSE06's gap of 2.3 eV, has (0/−1) shallow, about 0.076 eV from the valence-band top by a hydrogen-like model.", "At a charge of −1, it has 4 P at 2.38 Å, where Ga had 4 P at 2.37 Å.", "The defect's own relaxation in DD-RSH-CAM gained 0.02 eV at +1, 0.05 eV at 0 and 0.01 eV at −1.", "A shallow level's depth isn't the hybrid's own, since the model takes the mass and permittivity that the study in r²SCAN used."]}, "run_times": ["HSE06 single point, with a search for lower states, in our DFT code (48 atoms): 96 s on 8 vCPUs (AMD EPYC).", "HSE06 relaxation, with a search for lower states, in our DFT code, 4 runs (48 atoms): 35 to 406 s each on 8 vCPUs (AMD EPYC, Intel Xeon).", "HSE06 band edges of the host in our DFT code (8 atoms): 6 s on 16 vCPUs (AMD EPYC).", "HSE06 relaxation of the host's own cell in our DFT code (8 atoms): 9 s on 8 vCPUs (AMD EPYC).", "HSE06 band edges of the host in our DFT code (8 atoms): 7 s on 8 vCPUs (AMD EPYC).", "DD-RSH-CAM single point, with a search for lower states, in our DFT code (48 atoms): 88 s on 8 vCPUs (AMD EPYC).", "DD-RSH-CAM relaxation, with a search for lower states, in our DFT code, 4 runs (48 atoms): 55 to 302 s each on 8 vCPUs (AMD EPYC, Intel Xeon).", "DD-RSH-CAM band edges of the host in our DFT code (8 atoms): 7 s on 16 vCPUs (AMD EPYC).", "DD-RSH-CAM relaxation of the host's own cell in our DFT code (8 atoms): 35 s on 8 vCPUs (Intel Xeon).", "DD-RSH-CAM band edges of the host in our DFT code (8 atoms): 15 s on 8 vCPUs (AMD EPYC).", "HSE06 single point of a reference in our DFT code, 2 runs (2 to 4 atoms): 15 to 23 s each on 8 vCPUs (AMD EPYC).", "r²SCAN single point, with a search for lower states, in our DFT code, 2 runs (48 atoms): 28 to 35 s each on 8 vCPUs (AMD EPYC, Intel Xeon).", "r²SCAN single point of a reference in our DFT code, 2 runs (2 to 4 atoms): 3 to 6 s each on 8 vCPUs (AMD EPYC)."]}